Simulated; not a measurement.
{"formula": "RbBSe3", "space_group": "P2_1/c", "property": "point defect", "of": {"defect": "P on Se's site", "site": ["Se", "4e", 0.4427, 0.6805, 0.6767]}, "method": {"name": "HSE06 supercell at one k-point, with the atoms held where r²SCAN+rVV10 left them after a search in PBEsol, and corrected for its size", "program": "VASP 6.6.1, with our DFT code for the band gap and the permittivities, and pydefect 0.10.1 for the correction"}, "notes": ["Only the nearest neighbours are listed, so longer bonds may be left out.", "The remaining notes are on the crystal's structure and ground state.", "The gap in r²SCAN+rVV10 is typically 20 to 30% too narrow, by our tests."], "caution": "Some of these results are doubtful; see the notes after them.", "structure": {"cell": {"a": 7.211, "b": 12.312, "c": 6.169, "beta": 105.11}, "sites": [["Rb", "4e", 0.2437, 0.0764, 0.2948], ["B", "4e", 0.1982, 0.7294, 0.1789], ["Se", "4e", 0.0353, 0.6921, 0.8633], ["Se", "4e", 0.2969, 0.5872, 0.3384], ["Se", "4e", 0.4427, 0.6805, 0.6767]], "relaxed_in": "r²SCAN+rVV10", "starting_structure": "a measured one from the Crystallography Open Database"}, "values": {"host_band_gap_eV": 2.5, "stable_charges": [1, 0, -1], "transition_levels": [{"charges": "+1/0", "above_valence_band_eV": 0.68, "below_conduction_band_eV": 1.82}, {"charges": "0/-1", "above_valence_band_eV": 0.94, "below_conduction_band_eV": 1.56}]}, "ground_state": {"method": "r²SCAN+rVV10", "program": "our DFT code", "energy_above_hull_meV_per_atom": 0, "magnetic_order": "none"}, "notes_on_the_results": {"notes": ["Charges from +1 to −1 were calculated, in a supercell of 60 atoms whose images lie 10.6 Å apart. There, at one mean-value k-point, away from Γ, VASP relaxed eleven defect structures with PBEsol, and then, with r²SCAN+rVV10, the best at each charge that the defect held. A relaxation stops, often at its first step in the second functional, once it is predicted to gain under 4 meV more in the first or 8 meV in the second, and that gain is counted. One that runs out of steps may have up to 50 meV left. The size correction (after Kumagai and Oba) uses a static permittivity of 6.1 to 9.7 by axis. Of three sites it is on the one that is lowest at a charge of −1, by 0.52 and 0.98 eV in PBEsol. Its other charges were started only there, and on another site its levels may differ.", "VASP then ran HSE06 on three of the defect's structures and on the perfect cell, with the atoms held. Those are the states that were stable in r²SCAN or might become so, and the hybrid hasn't tested any other charge. The valence-band top is the perfect cell's highest level, moved by r²SCAN's step from its k-point to the true top, and the gap of 2.5 eV is HSE06's by our DFT code.", "As the Fermi level rises through the gap, the defect's charge goes from +1 to 0, then −1. (+1/0) lies 0.68 eV above the valence-band top and 1.82 eV below the conduction-band bottom. (0/−1) lies 0.94 eV above the valence-band top and 1.56 eV below the conduction-band bottom.", "Counting from the valence-band top, the study from r²SCAN+rVV10's energies, in the same gap, has (+1/0) at 0.53 eV; (0/−1) at 0.86 eV.", "At a charge of −1, it has 1 B at 1.98 Å and 2 Se at 2.29 to 2.40 Å, where Se had 1 B at 2.09 Å and 1 Se at 2.37 Å, and lies 0.4 Å off the site, and one Se atom has moved 0.7 Å towards the defect's site. At a charge of 0, with one unpaired electron and 61% of the atoms' spin on one P, it has 1 B at 1.96 Å and 1 Se at 2.26 Å, where Se had 1 B at 2.09 Å and 1 Se at 2.37 Å. At a charge of +1, it has 1 B at 1.94 Å and 1 Se at 2.25 Å, where Se had 1 B at 2.09 Å and 1 Se at 2.37 Å, and lies 0.7 Å off the site.", "HSE06 often makes so wide a gap too narrow, by a few tenths of an eV or, in the widest, by over 2 eV, so levels may lie further from one edge or both than is given, and one just inside the true gap may be missed."], "on_the_method": {"known_error": "Only two deep acceptors' levels were checked, which were 0.06 and 0.13 eV deeper than measured."}}, "run_times": {"this_property": ["Our DFT code, r²SCAN single point (20 atoms, 18 k-points): 28 s on 4 vCPUs (AMD EPYC).", "Our DFT code, r²SCAN single point (20 atoms, 90 k-points): 13 s on 16 vCPUs (AMD EPYC).", "Our DFT code, r²SCAN single point with band energies, 3 runs (20 atoms, 18 k-points): from 12 s (bands at 24 k-points) to 17 s (bands at 60 k-points) on 16 vCPUs (AMD EPYC), summing to 42 s.", "Our DFT code, r²SCAN single point with band energies (20 atoms, 18 k-points, bands at 12 k-points): 42 s on 4 vCPUs (AMD EPYC).", "Our DFT code, HSE06 single point with band energies (20 atoms, 18 k-points, bands at 4 k-points): 1.8 min on 32 vCPUs (AMD EPYC).", "Our DFT code, r²SCAN single point with band energies (20 atoms, 40 k-points, bands at 4 k-points): 18 s on 4 vCPUs (AMD EPYC).", "Our DFT code, r²SCAN DFPT Γ-point phonons, permittivity and Born charges with their ground state (20 atoms, 40 k-points, further k-points of its own for the field's response): 3.2 min on 16 vCPUs (Intel Xeon).", "pydefect, finite-size charge corrections, 12 runs: 2 to 3 s each on 4 vCPUs (AMD EPYC), summing to 25 s.", "Its runs, timed or not, include those on the perfect crystal, and the semilocal search for the defect's structures."]}}